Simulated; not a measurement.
{"material": "amorphous SiO₂/largely crystalline HfO₂ with an oxide layer of Be, at 10.9×10¹⁴ cations/cm²", "family": "thinner and thicker dipole layers between amorphous silica and largely crystalline hafnia", "design": {"dopant": "Be", "codopant": null, "share": 50, "cations": 12}, "added_cations_1e14_per_cm2": {"Be": 10.88}, "method": "Learned potentials made this structure. NEP89 quenched the two films, and PET-MAD relaxed them, and then, with every mass set to 25 u, melted the middle of the stack at 5000 K, held it at 3200 K for 4.5 ps, cooled it to 1400 K in 9 ps and then to 100 K, and relaxed it. r²SCAN at 500 eV (PAW, Γ point, dipole correction) then relaxed it for up to 12 steps, towards 0.12 eV/Å. Atoms tagged 0 stayed where the potentials put them, and those tagged 2 moved as one body. The undoped stacks' and crystalline oxides' values were calculated beforehand in the DFT code, with the same PAW files. A threshold shift is the vacuum step of a blank, which is the same stack with a layer of HfO₂, less this stack's. The blank's layer has as many cations as this one. What HSE06 adds to the blank is taken from a blank with eight. No cell was tested for whether bonds still join the silica to the hafnia.", "check_against_measurements": "At this dose the method failed its check. With La, Al and Y, mean shifts from the blank were 0.37 V off, where predicting no shift gives 0.29, though the three came out in the measured order. From the stack with no layer, which wasn't the check's zero, they were 0.20 V off. The measured values were interpolated or scaled from other doses, and the other elements and quantities are unchecked at this one. No measured shift was compared for Be.", "limits": "There is no silicon channel, gate metal or fixed charge, and the layer was put at the interface by hand. The potentials have no explicit long-range electrostatics. PET-MAD's energies favour large dipoles more than r²SCAN's do, so it probably exaggerates differences between layers. The slab's free faces can set its gap. The melt's height is fixed by an assumed volume for each oxide, which the added thickness mostly repeats.", "note": "This is one small glass. Its step scatters from glass to glass by 0.6 to 1.2 V, depending on the layer, so only the mean of many is a prediction. A state's shares are as the DFT code divides it among the atoms, and another division would give other shares.", "zero_of_the_shifts": "The blank only adds HfO₂ to HfO₂, which should shift nothing, yet its vacuum step lies 0.41 ± 0.05 V from that of the stack with no layer, for an unknown cause. So the zero of these shifts is unsure by about that much, and those from the blank were mostly more negative than the measured ones. This layer's mean shift is negative from the blank and positive from the stack with no layer, so the calculation doesn't show which way it moves a threshold.", "threshold_shift_of_all_cells_V": {"mean": -0.054, "standard_error": 0.084, "cells": 128, "mean_from_the_stack_with_no_layer": 0.356}, "r2SCAN": {"vacuum_step_hafnia_less_silica_eV": -1.706, "slab_gap_eV": 3.891, "highest_filled_state_shares": {"O": 0.94, "Si": 0.03, "Hf": 0.01, "Be": 0.02}, "lowest_empty_state_shares": {"O": 0.38, "Si": 0.0, "Hf": 0.61, "Be": 0.0}, "threshold_shift_V": -0.241, "largest_force_left_eV_per_angstrom": 0.067, "dopants": {"Be": {"effective_coordination_number": 3.26, "oxygen_bond_angstrom": 1.57, "share_of_its_oxygens_on_Si": 0.46, "share_of_its_oxygens_on_Hf": 0.61}}, "Si_O_Si_bridges": 40, "oxygens_on_one_Si": 16, "O_O_bonds": 0}, "structure_from_the_learned_potentials": {"cell_angstrom": [10.5, 10.5, 28.0], "elements": "O O O O O Si O Si O O O O Si O Si O Si O Si O O O O Si O Si Si Si O Si O O O Si O Si Si O Si Si O O Si O O Si O Si O O O O O O O Si Si O O O O Si O O O O O O Si O O Si O O O O Hf O Hf Hf Hf Hf O O O O O O O Hf O O O O O O Hf O Hf Hf O O O O O O Hf O O O O Hf O Hf O O O Hf O Hf O O O O Hf O O O O O Hf Hf Hf O O Hf Hf O O Hf O Hf Hf Hf O O Be Be Be O O O Be O Be Be Be O Be Be O O O Be Be O Be O", "tags": "111010001010100110011111111010010001111111010010001100111010000001000010112111222221212221211121221211112122112121212222221122122212111112112112111111111111111111111111", "positions_angstrom": [[3.433, 2.144, 9.585], [2.633, 7.676, 9.784], [3.421, 8.774, 12.037], [7.817, 4.798, 7.934], [7.46, 7.201, 12.156], [1.522, 1.25, 6.183], [5.402, 3.393, 7.677], [4.64, 0.647, 6.314], [3.979, 10.249, 14.221], [2.52, 8.545, 5.363], [4.178, 4.698, 9.727], [1.077, 5.396, 6.664], [4.169, 0.764, 9.307], [9.558, 6.74, 7.895], [8.636, 4.002, 6.778], [9.575, 1.157, 9.524], [9.368, 7.903, 15.618], [3.071, 0.876, 6.069], [10.462, 2.067, 8.537], [8.467, 5.554, 13.822], [0.003, 7.7, 14.537], [7.512, 6.718, 9.582], [0.335, 4.713, 12.26], [9.649, 0.414, 16.36], [0.742, 3.095, 9.82], [10.191, 1.845, 13.713], [6.46, 10.412, 11.298], [1.106, 8.886, 6.08], [2.449, 8.586, 14.667], [4.436, 5.568, 5.682], [0.708, 10.421, 5.62], [9.752, 5.31, 9.899], [4.964, 9.688, 5.681], [10.241, 6.297, 6.476], [1.336, 2.779, 5.578], [5.287, 0.642, 13.846], [3.654, 7.566, 11.053], [7.525, 1.124, 11.196], [3.863, 4.739, 11.321], [9.024, 1.566, 11.032], [3.209, 6.154, 11.732], [5.204, 7.399, 10.606], [2.011, 4.146, 6.21], [5.865, 1.068, 15.315], [1.316, 8.785, 7.707], [4.153, 4.334, 8.162], [8.584, 3.916, 17.015], [5.995, 3.208, 6.153], [0.04, 7.7, 5.698], [4.352, 5.691, 7.303], [10.029, 1.122, 12.241], [4.295, 6.895, 15.995], [7.597, 3.036, 6.047], [9.241, 5.176, 5.808], [2.944, 10.206, 9.25], [10.245, 4.144, 10.837], [6.823, 7.575, 10.779], [9.753, 3.099, 7.519], [7.115, 9.164, 10.531], [5.626, 4.54, 5.288], [3.855, 8.33, 7.602], [4.02, 8.399, 5.972], [4.667, 7.1, 5.236], [5.421, 1.825, 5.549], [1.115, 1.322, 7.728], [5.141, 0.37, 10.514], [2.792, 3.655, 7.563], [5.012, 0.698, 7.899], [2.661, 8.774, 8.624], [3.067, 4.83, 5.168], [2.625, 3.65, 11.535], [8.626, 5.834, 8.864], [6.215, 10.176, 12.899], [5.935, 10.483, 19.172], [2.264, 1.776, 22.831], [5.442, 5.29, 19.162], [6.217, 7.51, 16.282], [0.65, 4.472, 17.488], [7.514, 8.174, 22.404], [2.262, 5.588, 21.308], [0.514, 8.175, 22.406], [0.514, 2.924, 22.406], [7.514, 6.701, 21.016], [6.525, 5.407, 16.387], [0.513, 9.426, 20.821], [10.23, 0.71, 14.889], [0.514, 1.453, 21.016], [5.765, 7.029, 22.83], [0.514, 4.176, 20.823], [4.753, 5.254, 14.788], [9.262, 9.468, 22.777], [2.488, 5.377, 19.151], [0.42, 0.558, 17.403], [8.864, 2.704, 14.052], [9.263, 1.776, 22.83], [2.257, 2.897, 18.809], [4.014, 8.174, 22.407], [7.513, 1.451, 21.016], [4.12, 9.594, 18.692], [5.763, 5.588, 21.308], [4.94, 1.914, 12.967], [4.321, 1.613, 18.012], [6.489, 9.454, 17.062], [7.87, 7.855, 15.049], [2.263, 7.027, 22.832], [10.491, 4.809, 15.022], [5.763, 0.338, 21.305], [9.264, 7.027, 22.831], [1.046, 2.754, 13.722], [9.454, 8.027, 19.068], [4.012, 4.174, 20.825], [0.425, 9.374, 18.765], [7.513, 9.425, 20.82], [3.042, 6.626, 17.619], [4.012, 9.424, 20.823], [2.258, 10.487, 19.235], [2.261, 9.469, 22.78], [2.263, 0.339, 21.306], [0.514, 6.702, 21.017], [9.264, 0.339, 21.305], [5.763, 1.778, 22.831], [5.763, 4.22, 22.782], [8.284, 1.124, 16.797], [9.099, 5.364, 18.997], [7.513, 2.923, 22.406], [4.014, 1.452, 21.017], [7.399, 7.156, 18.029], [4.013, 6.7, 21.02], [7.511, 4.175, 20.823], [2.26, 4.219, 22.783], [7.153, 4.865, 18.266], [9.264, 5.588, 21.307], [6.279, 1.13, 17.187], [9.129, 0.003, 19.197], [6.229, 3.068, 18.056], [1.814, 3.958, 15.545], [4.22, 3.654, 18.672], [9.263, 4.217, 22.779], [4.611, 7.789, 18.29], [7.985, 4.124, 15.083], [5.764, 9.469, 22.779], [2.349, 1.313, 17.56], [7.7, 9.144, 18.792], [4.014, 2.923, 22.407], [3.342, 10.055, 16.871], [2.879, 4.603, 14.027], [9.971, 5.239, 13.582], [3.22, 9.657, 15.428], [5.52, 3.253, 13.081], [2.294, 2.129, 15.846], [1.818, 8.081, 18.196], [5.928, 6.702, 14.235], [3.214, 9.114, 13.426], [3.629, 4.49, 16.818], [1.453, 4.224, 18.878], [9.695, 4.406, 17.895], [2.315, 2.822, 10.256], [6.103, 3.746, 14.478], [9.033, 6.811, 18.246], [1.458, 7.526, 14.986], [8.981, 3.189, 11.091], [5.082, 4.504, 12.337], [9.482, 9.263, 16.582], [1.765, 3.892, 12.842], [7.402, 6.815, 13.59], [1.707, 6.346, 16.027], [0.263, 5.766, 16.3], [9.623, 6.716, 16.757]]}, "structure_after_r2SCAN": {"cell_angstrom": [10.5, 10.5, 28.0], "elements": "O O O O O Si O Si O O O O Si O Si O Si O Si O O O O Si O Si Si Si O Si O O O Si O Si Si O Si Si O O Si O O Si O Si O O O O O O O Si Si O O O O Si O O O O O O Si O O Si O O O O Hf O Hf Hf Hf Hf O O O O O O O Hf O O O O O O Hf O Hf Hf O O O O O O Hf O O O O Hf O Hf O O O Hf O Hf O O O O Hf O O O O O Hf Hf Hf O O Hf Hf O O Hf O Hf Hf Hf O O Be Be Be O O O Be O Be Be Be O Be Be O O O Be Be O Be O", "tags": "111010001010100110011111111010010001111111010010001100111010000001000010112111222221212221211121221211112122112121212222221122122212111112112112111111111111111111111111", "positions_angstrom": [[3.428, 2.108, 9.553], [2.629, 7.562, 9.69], [3.256, 8.652, 11.916], [7.817, 4.798, 7.934], [7.401, 6.973, 12.141], [1.522, 1.25, 6.183], [5.402, 3.393, 7.677], [4.64, 0.647, 6.314], [3.8, 9.74, 14.208], [2.52, 8.545, 5.363], [4.197, 4.648, 9.734], [1.077, 5.396, 6.664], [4.171, 0.735, 9.298], [9.558, 6.74, 7.895], [8.636, 4.002, 6.778], [9.494, 1.124, 9.418], [9.336, 7.186, 15.428], [3.071, 0.876, 6.069], [10.462, 2.067, 8.537], [8.402, 5.114, 13.712], [-0.08, 6.731, 14.288], [7.496, 6.707, 9.549], [0.338, 4.55, 12.279], [9.697, -0.26, 16.101], [0.704, 3.031, 9.8], [10.229, 1.374, 13.549], [6.432, 10.297, 11.296], [1.106, 8.886, 6.08], [2.272, 7.977, 14.498], [4.436, 5.568, 5.682], [0.708, 10.421, 5.62], [9.678, 5.216, 9.933], [4.964, 9.688, 5.681], [10.241, 6.297, 6.476], [1.336, 2.779, 5.578], [5.014, 0.257, 13.823], [3.615, 7.436, 10.98], [7.5, 1.012, 11.269], [3.813, 4.581, 11.305], [9.003, 1.409, 10.967], [3.264, 6.03, 11.739], [5.181, 7.353, 10.585], [2.011, 4.146, 6.21], [5.681, 0.604, 15.272], [1.316, 8.785, 7.707], [4.153, 4.334, 8.162], [8.479, 3.233, 16.862], [5.995, 3.208, 6.153], [0.04, 7.7, 5.698], [4.352, 5.691, 7.303], [10.067, 0.777, 12.028], [4.193, 6.275, 15.856], [7.597, 3.036, 6.047], [9.241, 5.176, 5.808], [2.947, 10.173, 9.296], [10.195, 4.049, 10.867], [6.798, 7.474, 10.786], [9.753, 3.099, 7.519], [7.137, 9.056, 10.581], [5.626, 4.54, 5.288], [3.855, 8.33, 7.602], [4.02, 8.399, 5.972], [4.667, 7.1, 5.236], [5.421, 1.825, 5.549], [1.115, 1.322, 7.728], [5.17, 0.326, 10.474], [2.792, 3.655, 7.563], [5.012, 0.698, 7.899], [2.661, 8.774, 8.624], [3.067, 4.83, 5.168], [2.551, 3.541, 11.458], [8.626, 5.834, 8.864], [6.056, 9.966, 12.846], [5.866, 9.771, 19.078], [2.184, 1.011, 22.715], [5.342, 4.592, 19.027], [6.115, 6.911, 16.183], [0.546, 3.801, 17.396], [7.433, 7.409, 22.288], [2.182, 4.822, 21.193], [0.433, 7.41, 22.291], [0.433, 2.158, 22.29], [7.433, 5.936, 20.9], [6.425, 4.803, 16.222], [0.432, 8.66, 20.706], [10.32, 0.175, 14.67], [0.434, 0.687, 20.901], [5.684, 6.264, 22.714], [0.434, 3.41, 20.708], [4.753, 4.707, 14.603], [9.181, 8.703, 22.662], [2.417, 4.656, 19.041], [0.361, -0.105, 17.263], [8.851, 2.12, 13.917], [9.182, 1.011, 22.714], [2.185, 2.188, 18.679], [3.934, 7.409, 22.292], [7.432, 0.686, 20.9], [4.028, 8.934, 18.583], [5.682, 4.822, 21.192], [4.541, 1.561, 13.043], [4.259, 0.86, 17.89], [6.465, 8.842, 16.931], [7.818, 7.302, 14.964], [2.182, 6.262, 22.717], [10.379, 4.215, 14.99], [5.682, -0.427, 21.19], [9.183, 6.262, 22.716], [1.036, 2.354, 13.555], [9.397, 7.357, 18.88], [3.931, 3.408, 20.709], [0.384, 8.687, 18.626], [7.432, 8.66, 20.704], [3.041, 5.943, 17.548], [3.931, 8.659, 20.707], [2.164, 9.831, 19.122], [2.18, 8.704, 22.665], [2.182, -0.426, 21.191], [0.433, 5.937, 20.901], [9.183, -0.426, 21.189], [5.683, 1.013, 22.715], [5.682, 3.454, 22.667], [8.284, 0.359, 16.526], [8.979, 4.678, 18.856], [7.433, 2.158, 22.291], [3.933, 0.686, 20.902], [7.314, 6.493, 17.914], [3.932, 5.935, 20.904], [7.43, 3.409, 20.707], [2.18, 3.453, 22.667], [7.042, 4.214, 18.074], [9.183, 4.823, 21.192], [6.297, 0.486, 17.064], [9.047, -0.703, 19.059], [6.145, 2.39, 17.944], [1.754, 3.382, 15.429], [4.143, 2.93, 18.548], [9.182, 3.452, 22.664], [4.627, 7.158, 18.112], [8.035, 3.581, 14.89], [5.683, 8.704, 22.664], [2.281, 0.639, 17.395], [7.609, 8.452, 18.697], [3.933, 2.158, 22.292], [3.189, 9.32, 16.773], [2.775, 4.225, 13.965], [9.99, 5.154, 13.667], [3.088, 8.964, 15.337], [5.39, 2.774, 12.953], [2.187, 1.535, 15.724], [1.842, 7.386, 18.222], [5.855, 6.226, 14.123], [2.983, 8.723, 13.33], [3.548, 3.842, 16.735], [1.396, 3.516, 18.726], [9.579, 3.687, 17.783], [2.265, 2.741, 10.185], [6.157, 3.215, 14.248], [8.928, 6.135, 18.112], [1.422, 6.794, 14.839], [8.994, 3.025, 11.137], [4.973, 4.132, 12.332], [9.723, 8.573, 16.213], [1.691, 3.639, 12.781], [7.339, 6.372, 13.506], [1.617, 5.747, 16.016], [0.197, 5.094, 16.303], [9.52, 6.056, 16.623]]}, "run_times": ["melt and quench of 2 cells with the learned potential PET-MAD, 64 runs (168 atoms): 2,757 to 4,748 s each on 4 vCPUs (AMD EPYC, Intel Xeon).", "r²SCAN relaxation, 128 runs (168 atoms): 110 to 756 s each on 16 vCPUs (AMD EPYC, Intel Xeon).", "HSE06 single point, 4 runs (168 atoms): 396 to 638 s each on 16 vCPUs (AMD EPYC, Intel Xeon)."]}